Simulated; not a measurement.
{"formula": "Na5Sn2", "space_group": "R-3m", "property": "Bader charges", "method": {"name": "r²SCAN, with Bader's analysis of the density", "program": "our DFT code", "known_error": "In our tests on over 100 crystals, our DFT code's and VASP's mean charges of an element differed by 0.01 e in the median, and by about 0.3 e at most, in perchlorates, where our DFT code's match a calculation with all the electrons."}, "notes": ["A Bader charge is not an oxidation state: in a salt it's usually smaller, and in an alloy it also counts how the atoms share the space.", "Our own script averages the atoms' charges, and gives any maximum of the density on a bond between two like atoms of a non-metal or metalloid to those atoms.", "Electrons between the atoms, as in an electride, count as an atom's unless the density has a maximum there.", "The values leave out spin–orbit coupling."], "structure": {"cell": {"a": 5.412, "c": 22.233}, "sites": [["Na", "3a", 0, 0, 0], ["Na", "6c", 0, 0, 0.1452], ["Na", "6c", 0, 0, 0.2874], ["Sn", "6c", 0, 0, 0.433]], "relaxed_in": "r²SCAN", "starting_structure": "a calculated one from the Materials Project"}, "values": {"mean_charges_e": {"Na": 0.75, "Sn": -1.88}, "mean_basin_volumes_Å3": {"Na": 11.6, "Sn": 64.9}}, "ground_state": {"method": "r²SCAN", "program": "our DFT code", "energy_above_hull_meV_per_atom": 0, "magnetic_order": "none"}, "run_times": {"this_property": ["Our DFT code, r²SCAN single point with Bader charges (7 atoms, 500 k-points): 13 s on 4 vCPUs (AMD EPYC)."]}}